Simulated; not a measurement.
{"formula": "NdScO3", "space_group": "Pnma", "property": "the elastic constants, and the bulk, shear and Young's moduli", "method": {"name": "small strains, starting from the crystal as relaxed in revTPSS", "program": "VASP 6.6.1", "run_in": "revTPSS", "as_run": ["VASP strained the relaxed crystal, in revTPSS."], "in_general": "The cell is strained slightly along each independent direction, its atoms are relaxed, and the elastic constants are read from the stresses, in the ground state's own method and magnetic order. The moduli are Hill's means for a dense polycrystal at 0 K. They say how a perfect crystal gives at first, and nothing of when it yields or breaks. Our DFT code, VASP or ABINIT gives the forces and stresses, and our own scripts fit the constants to them. Outside our DFT code they also relax the atoms, and they correct VASP's stress for its cutoff.", "caveats": ["Our PAW files hold the 4f electrons of Nd in the core, as those of a trivalent ion, so its 4f moments and levels are left out unless a method treats that shell by name."]}, "notes": ["VASP strained the relaxed crystal, in revTPSS."], "values": {"bulk_modulus_in_GPa": 168, "shear_modulus_in_GPa": 85, "Young's_modulus_in_GPa": 218}, "structure": {"cell": {"a": 5.798, "b": 8.023, "c": 5.581}, "sites": [["Nd", "4c", 0.0557, 0.25, 0.4842], ["Sc", "4a", 0, 0, 0], ["O", "4c", 0.46, 0.25, 0.6088], ["O", "8d", 0.2003, 0.5577, 0.6992]], "relaxed_in": "revTPSS", "starting_structure": "a measured one from the Crystallography Open Database"}, "notes_on_the_results": {"notes": ["Elastic constants in GPa (atoms relaxed under strains of about 1%, x along a and y in the plane of a and b): C₁₁ = 277, C₁₂ = 111, C₁₃ = 128, C₂₂ = 258, C₂₃ = 112, C₃₃ = 280, C₄₄ = 86.0, C₅₅ = 83.7, C₆₆ = 102.", "A polycrystal, by Hill's mean: bulk modulus 168 GPa, shear modulus 84.8 GPa, Young's modulus 218 GPa, Poisson's ratio 0.28."]}, "run_times": {"this_calculation": ["The learned potential PET-OMat, finite-difference Hessian to precondition DFT's relaxation, 7 runs (20 atoms): 8 to 15 s each on 4 vCPUs, summing to 92 s.", "VASP, revTPSS relaxation in a fixed cell for the elastic constants, 7 runs (20 atoms, 72 k-points): from 4.5 min (2 steps) to 8.9 min (3 steps) on 16 vCPUs (AMD EPYC), summing to 52 min.", "Together these used 14 vCPU-hours."]}}